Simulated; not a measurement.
{"formula": "Zr6Co16Ge7", "space_group": "Fm-3m", "property": "phonon spectrum", "method": {"name": "harmonic phonons by finite displacements in r²SCAN", "program": "The DFT code for the forces and phonopy 4.13 for the interpolation, with our own scripts for the force constants and sums", "known_error": "In our tests on crystals that r²SCAN makes magnetic metals, the highest optical frequency at Γ, without any longitudinal shift, was typically 4% from the measured one and at worst 19% (12 crystals), but it gave a stable ferromagnet (hcp Co) a large imaginary mode in two programs."}, "notes": ["The force constants are from frozen waves at 3 distinct wavevectors, on a superlattice that is at least 16 Å across.", "The electrons are smeared by 0.15 eV, which weakens any anomaly that comes from the Fermi surface.", "The sums over the modes are given whether or not the crystal survives to each temperature, and leave out anharmonicity, thermal expansion, the electrons' part and the spins' part.", "The k-points can move a metal's low modes far: in our tests a denser mesh raised one by half in one metal, and made a large imaginary one real in another.", "The spectrum is that of this magnetic state, and weak moments that the real metal lacks could hide an instability.", "An instability that the Fermi surface causes between the calculated wavevectors could be missed, as could a weak one to a uniform strain.", "The Debye temperature is that of a Debye spectrum with the same mean frequency, and can lie far from the usual one, which rests on the sound waves.", "The dispersion's lines are in the reciprocal axes of the conventional cell, and run from Γ up to the wave that doubles the primitive cell. A point with * is interpolated, which is least sure for the lowest branches, and can make a real mode imaginary.", "The remaining notes are on the crystal's structure and ground state.", "r²SCAN puts the magnetic metals Cr, Fe and Co too low in energy beside many of their compounds, so one that has been made can seem unstable, most of all where that element is among its competing phases.", "r²SCAN can give a metal moments that are too large, or that the real one lacks, and can choose the wrong order."], "structure": {"cell": {"a": 11.574}, "sites": [["Zr", "24e", 0.2907, 0, 0], ["Co", "32f", 0.1206, 0.1206, 0.1206], ["Co", "32f", 0.3258, 0.3258, 0.3258], ["Ge", "4a", 0, 0, 0], ["Ge", "24d", 0, 0.25, 0.25]], "relaxed_in": "r²SCAN", "starting_structure": "a calculated one from the Materials Project"}, "values": {"has_imaginary_modes": false, "highest_frequency_cm-1": 343, "optical_frequencies_at_gamma_cm-1": [109, 109, 124, 124, 124, 130, 130, 130, 142, 142, 142, 144, 144, 144, 151, 151, 151, 157, 157, 160, 160, 160, 162, 162, 162, 169, 176, 176, 177, 177, 177, 178, 178, 178, 180, 180, 180, 184, 184, 184, 193, 193, 193, 195, 195, 195, 206, 206, 212, 212, 212, 219, 219, 219, 224, 229, 229, 229, 235, 235, 235, 243, 243, 243, 262, 264, 270, 272, 272, 272, 280, 283, 283, 284, 284, 284, 289, 289, 289, 342, 342, 342, 343, 343], "frequencies_at_zone_boundary_cm-1": {"L": [82, 82, 83, 83, 112, 112, 122, 126, 132, 132, 132, 135, 138, 138, 140, 140, 140, 144, 144, 145, 153, 155, 155, 157, 157, 162, 171, 172, 173, 173, 173, 173, 179, 182, 182, 183, 183, 184, 186, 186, 187, 187, 192, 192, 194, 194, 199, 199, 205, 206, 207, 207, 212, 212, 213, 217, 220, 220, 224, 224, 225, 226, 229, 229, 244, 248, 251, 251, 257, 257, 269, 270, 270, 277, 277, 281, 284, 290, 290, 298, 298, 321, 322, 341, 341, 341, 341], "X": [86, 86, 97, 97, 101, 114, 114, 118, 120, 122, 122, 129, 138, 138, 138, 143, 144, 144, 147, 153, 164, 164, 165, 167, 167, 167, 172, 173, 174, 174, 175, 175, 175, 178, 178, 181, 181, 181, 184, 185, 187, 191, 191, 192, 193, 193, 195, 195, 197, 197, 201, 204, 206, 210, 210, 224, 228, 228, 231, 231, 231, 232, 233, 235, 235, 238, 246, 246, 248, 266, 269, 269, 269, 269, 270, 278, 279, 283, 308, 308, 310, 316, 332, 334, 336, 336, 343]}, "dispersion_cm-1": {"(ζ, 0, 0)": {"ζ = 0": [0, 0, 0, 109, 109, 124, 124, 124, 130, 130, 130, 142, 142, 142, 144, 144, 144, 151, 151, 151, 157, 157, 160, 160, 160, 162, 162, 162, 169, 176, 176, 177, 177, 177, 178, 178, 178, 180, 180, 180, 184, 184, 184, 193, 193, 193, 195, 195, 195, 206, 206, 212, 212, 212, 219, 219, 219, 224, 229, 229, 229, 235, 235, 235, 243, 243, 243, 262, 264, 270, 272, 272, 272, 280, 283, 283, 284, 284, 284, 289, 289, 289, 342, 342, 342, 343, 343], "ζ = 1/2*": [48, 48, 84, 104, 112, 117, 117, 124, 124, 130, 130, 131, 134, 138, 140, 140, 145, 149, 150, 150, 156, 158, 161, 161, 163, 167, 168, 168, 171, 171, 173, 174, 178, 178, 180, 183, 184, 184, 186, 186, 186, 189, 190, 190, 191, 191, 194, 197, 198, 198, 207, 209, 215, 216, 216, 219, 219, 224, 224, 225, 230, 230, 234, 236, 236, 254, 254, 256, 256, 258, 258, 265, 274, 276, 279, 279, 281, 284, 297, 301, 301, 301, 339, 339, 339, 340, 343], "ζ = 1": [86, 86, 97, 97, 101, 114, 114, 118, 120, 122, 122, 129, 138, 138, 138, 143, 144, 144, 147, 153, 164, 164, 165, 167, 167, 167, 172, 173, 174, 174, 175, 175, 175, 178, 178, 181, 181, 181, 184, 185, 187, 191, 191, 192, 193, 193, 195, 195, 197, 197, 201, 204, 206, 210, 210, 224, 228, 228, 231, 231, 231, 232, 233, 235, 235, 238, 246, 246, 248, 266, 269, 269, 269, 269, 270, 278, 279, 283, 308, 308, 310, 316, 332, 334, 336, 336, 343]}, "(ζ, ζ, 0)": {"ζ = 0": [0, 0, 0, 109, 109, 124, 124, 124, 130, 130, 130, 142, 142, 142, 144, 144, 144, 151, 151, 151, 157, 157, 160, 160, 160, 162, 162, 162, 169, 176, 176, 177, 177, 177, 178, 178, 178, 180, 180, 180, 184, 184, 184, 193, 193, 193, 195, 195, 195, 206, 206, 212, 212, 212, 219, 219, 219, 224, 229, 229, 229, 235, 235, 235, 243, 243, 243, 262, 264, 270, 272, 272, 272, 280, 283, 283, 284, 284, 284, 289, 289, 289, 342, 342, 342, 343, 343], "ζ = 1/2*": [67, 69, 102, 107, 109, 111, 113, 116, 121, 124, 129, 133, 134, 139, 142, 143, 145, 146, 150, 152, 154, 157, 159, 159, 162, 164, 168, 172, 172, 173, 175, 175, 177, 179, 181, 181, 183, 184, 185, 185, 187, 190, 192, 192, 193, 194, 195, 198, 200, 204, 206, 207, 209, 214, 217, 219, 220, 222, 224, 225, 227, 227, 231, 235, 239, 244, 244, 250, 259, 267, 268, 270, 272, 272, 277, 279, 282, 289, 291, 299, 305, 313, 330, 336, 339, 342, 343], "ζ = 1": [86, 86, 97, 97, 101, 114, 114, 118, 120, 122, 122, 129, 138, 138, 138, 143, 144, 144, 147, 153, 164, 164, 165, 167, 167, 167, 172, 173, 174, 174, 175, 175, 175, 178, 178, 181, 181, 181, 184, 185, 187, 191, 191, 192, 193, 193, 195, 195, 197, 197, 201, 204, 206, 210, 210, 224, 228, 228, 231, 231, 231, 232, 233, 235, 235, 238, 246, 246, 248, 266, 269, 269, 269, 269, 270, 278, 279, 283, 308, 308, 310, 316, 332, 334, 336, 336, 343]}, "(ζ, ζ, ζ)": {"ζ = 0": [0, 0, 0, 109, 109, 124, 124, 124, 130, 130, 130, 142, 142, 142, 144, 144, 144, 151, 151, 151, 157, 157, 160, 160, 160, 162, 162, 162, 169, 176, 176, 177, 177, 177, 178, 178, 178, 180, 180, 180, 184, 184, 184, 193, 193, 193, 195, 195, 195, 206, 206, 212, 212, 212, 219, 219, 219, 224, 229, 229, 229, 235, 235, 235, 243, 243, 243, 262, 264, 270, 272, 272, 272, 280, 283, 283, 284, 284, 284, 289, 289, 289, 342, 342, 342, 343, 343], "ζ = 1/4*": [43, 43, 73, 107, 107, 121, 121, 123, 127, 127, 130, 138, 139, 139, 141, 141, 148, 148, 148, 151, 154, 154, 161, 161, 161, 163, 165, 171, 171, 171, 171, 171, 177, 177, 181, 181, 182, 183, 186, 186, 187, 187, 190, 191, 191, 192, 195, 200, 200, 203, 203, 211, 216, 216, 218, 219, 221, 221, 222, 222, 225, 231, 231, 240, 244, 249, 249, 249, 264, 264, 264, 267, 276, 278, 280, 280, 283, 288, 288, 294, 294, 305, 336, 341, 341, 342, 342], "ζ = 1/2": [82, 82, 83, 83, 112, 112, 122, 126, 132, 132, 132, 135, 138, 138, 140, 140, 140, 144, 144, 145, 153, 155, 155, 157, 157, 162, 171, 172, 173, 173, 173, 173, 179, 182, 182, 183, 183, 184, 186, 186, 187, 187, 192, 192, 194, 194, 199, 199, 205, 206, 207, 207, 212, 212, 213, 217, 220, 220, 224, 224, 225, 226, 229, 229, 244, 248, 251, 251, 257, 257, 269, 270, 270, 277, 277, 281, 284, 290, 290, 298, 298, 321, 322, 341, 341, 341, 341]}}, "density_of_states": {"bin_width_cm-1": 20, "percent_of_modes": [0, 0, 0, 1, 2, 5, 8, 10, 13, 17, 8, 10, 4, 8, 4, 3, 3, 3]}, "mean_frequency_cm-1": 202, "mean_frequency_by_element_cm-1": {"Zr": 161, "Co": 217, "Ge": 202}, "debye_temperature_of_the_mean_frequency_K": 387, "widest_gap_cm-1": 0, "zero_point_energy_meV_per_atom": 37.5, "vibrational_free_energy_meV_per_atom": {"50 K": 37, "100 K": 35, "200 K": 21, "298 K": -3, "600 K": -120, "1000 K": -333}, "vibrational_entropy_J_per_K_mol_atoms": {"50 K": 1.4, "100 K": 7.2, "200 K": 19.3, "298 K": 28.1, "600 K": 44.7, "1000 K": 57.3}, "isochoric_heat_capacity_J_per_K_mol_atoms": {"50 K": 4.1, "100 K": 13.3, "200 K": 20.8, "298 K": 22.9, "600 K": 24.4, "1000 K": 24.8}, "isochoric_specific_heat_at_298_K_J_per_g_K": 0.333, "mean_on_site_force_constant_N_per_m": {"Zr": 148, "Co": 176, "Ge": 196}, "rms_displacement_along_one_axis_at_298_K_Å": {"Zr": 0.065, "Co": 0.064, "Ge": 0.064}, "rms_displacement_along_one_axis_at_0_K_Å": {"Zr": 0.035, "Co": 0.038, "Ge": 0.036}}, "ground_state": {"method": "r²SCAN", "program": "dft", "energy_above_hull_meV_per_atom": 37, "magnetic_order": "antiferromagnetic"}, "notes_on_the_results": {"notes": ["The zone's boundary is listed only where a wave doubles the cell. The softest mode there has 47% of its kinetic energy on Co, 28% on Ge and 25% on Zr, and moves the atoms mostly across the wavevector.", "The spectrum has no gap wider than 6 cm⁻¹.", "The forces are those of its calculated antiferromagnetic order at 0 K."]}, "run_times": {"this_property": ["r²SCAN single point, 29 runs (spin-polarised): from 91 s (29 atoms, 6×6×6 k-mesh) to 20 min (58 atoms, 108 k-points) on 16 vCPUs, summing to 4.8 h.", "phonopy, phonon spectrum and thermal properties from given force constants (29 atoms): 2 s on 4 vCPUs (AMD EPYC).", "phonopy, phonon density of states from given force constants (29 atoms): 2 s on 4 vCPUs (AMD EPYC).", "phonopy, phonon dispersion from given force constants (29 atoms): 2 s on 4 vCPUs (AMD EPYC).", "Together these used 77 vCPU-hours."]}}